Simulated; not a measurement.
{"formula": "Sr6Bi2NSe", "space_group": "P2_1/c", "property": "plasma frequency and Fermi velocity", "method": {"name": "r²SCAN+rVV10", "program": "The DFT code and BoltzTraP2 26.3.1", "known_error": "In our tests on 28 metals, its plasma frequencies missed the measured ones by 13% in the median and were mostly too high, most of all in the magnets Fe and FeSn, at 1.7 and 2.6 times the measured."}, "notes": ["BoltzTraP2 interpolated the bands from 660 irreducible k-points. The sums over the Fermi surface are at 300 K, without spin–orbit coupling. The plasma frequency is Drude's, unscreened. All electrons are taken to have one mean free path λ, which isn't calculated. Correlations that make electrons heavier are left out."], "structure": {"cell": {"a": 7.621, "b": 7.923, "c": 13.335, "beta": 124.75}, "sites": [["Sr", "4e", 0.1469, 0.2241, 0.462], ["Sr", "4e", 0.2408, 0.6864, 0.4627], ["Sr", "4e", 0.302, 0.0178, 0.231], ["Bi", "4e", 0.2327, 0.051, 0.7492], ["N", "2a", 0, 0, 0], ["Se", "2d", 0.5, 0, 0.5]], "relaxed_in": "r²SCAN+rVV10", "starting_structure": "a calculated one from the Alexandria database"}, "values": {"plasma_frequency_eV": 1.94, "rms_fermi_velocity_1e5_m_per_s": 3.16, "resistivity_times_mean_free_path_1e-16_ohm_m2": 43.9, "lowest_plasma_frequency_eV": 1.53, "highest_plasma_frequency_eV": 2.32, "resistivity_times_mean_free_path_along_best_axis_1e-16_ohm_m2": 33.3, "resistivity_times_mean_free_path_along_worst_axis_1e-16_ohm_m2": 67.3}, "ground_state": {"method": "r²SCAN+rVV10", "program": "dft", "energy_above_hull_meV_per_atom": 110, "magnetic_order": "none"}, "notes_on_the_results": {"notes": ["The plasma frequency is 2.32 eV along b, 1.89 at 7° from a and 1.53 at 7° from the normal to the ab plane, with a root mean square of 1.94. On their own k-mesh, these sums have 0.48 states per eV and atom at the Fermi level.", "The resistivity times λ is 33.3 × 10⁻¹⁶ Ω m² along b, 42.8 at 7° from a and 67.3 at 7° from the normal to the ab plane, with a harmonic mean of 43.9."]}, "run_times": {"this_property": ["r²SCAN+rVV10 single point with band energies, 7 runs (20 atoms, 72 k-points): from 24 s (bands at 39 k-points) to 3.4 min (bands at 660 k-points) on 16 vCPUs (Intel Xeon), summing to 11 min.", "BoltzTraP2, band interpolation and Boltzmann transport, 4 runs (20 atoms): from 2 s (8 bands, 96 irreducible k-points) to 3 s (8 bands, 660 irreducible k-points) on 4 vCPUs (Intel Xeon), summing to 10 s.", "Together these used 2.9 vCPU-hours."]}}